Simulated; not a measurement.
{"title": "On fluorinated wurtzite ZnO(10-10), with 11.9 F per nm², one Zn atom takes 1 CH₃CN", "sort": "ligand addition", "process": "A model of a step in thermal atomic layer etching. Materials and reagents are varied systematically, so this pair needn't be a known or workable etch.", "surface": "fluorinated wurtzite ZnO(10-10), with 11.9 F per nm². The reacting atom is one of the top Zn atoms, chosen for its bonds to F. It starts with 4 F and 1 O as neighbours, of which no F is terminal.", "notation": "Each energy is that of its equation's right side less the left, so it's negative where energy is released. What isn't in square brackets is a gas.", "series": [{"series": "On fluorides and fluorinated surfaces, a metal atom takes 1 CH₃CN", "what_changes": "the surface", "here": "fluorinated wurtzite ZnO(10-10), with 11.9 F per nm²"}, {"series": "On fluorinated wurtzite ZnO(10-10), with 11.9 F per nm², one Zn atom takes 1 of a neutral base", "what_changes": "the ligand", "here": "CH₃CN"}, {"series": "On fluorinated wurtzite ZnO(10-10), with 11.9 F per nm², one Zn atom takes one CH₃CN after another", "what_changes": "their number", "here": 1}], "method": {"slab": "The slab was cut from the bulk crystal, with 4 bilayers, of which the lowest 2 are held. Some of the top layer's O were each exchanged for two F, at places that were sought with the learned potential PET-MAD and ranked in r²SCAN+rVV10. That layer is an oxyfluoride, with about a quarter of the F below the surface. Its back has the same ending, which is held too. For this record DFT relaxed all but the 72 held atoms of the slab's 144 (Zn₆₄O₄₈F₃₂), in a periodic cell of 12.23 by 12.23 Å at 116° (1.34 nm²) that is 32.5 Å high.", "dft": "Plane-wave PAW DFT in our DFT code, with a cutoff of 570 eV (around which the plane waves fade out), the Γ point alone, Gaussian smearing of 0.02 eV and a dipole correction. Each gas is one molecule in a box, at the same cutoff. Structures were converged on r²SCAN+rVV10's own forces, to 0.03 eV/Å unless a doubt says otherwise, by our optimiser, in which a learned potential only chooses the next point. Each energy is then a single point with a search for lower electronic states, magnetic ones included. The values in HSE06-D3(BJ), rev-vdW-DF2, RPBE and ωB97M-V are such single points on r²SCAN+rVV10's structures, and not those methods' own minima or saddles. RPBE has no dispersion term, so can put a state that dispersion binds, as it does a large adsorbed molecule, far too high.", "search": "Each changed surface was searched with the potential PET-MAD-S 1.6, learned from r²SCAN without spin, with D3(BJ) added, in 144 to 624 relaxations from random starts, short hot dynamics, ligands placed anew and hops of anions. Only forms in which every ligand is whole and bonded to the reacting atom, and no other metal atom has moved by over 1.6 Å, were counted. Those counts include a deeper search, from new starts and with more moves of anions, for the surface without its Zn atom and 2 F. The vacancy was also searched without the limit on moves, which gained 0.1 eV at most. More starts were then made from these states' forms and their relatives' (with other ligands, or more or fewer, on this slab or a like one), and most were first relaxed and ranked with a second learned potential. Such a start led DFT to the given form of [the surface with 1 CH₃CN on its Zn atom]. This record's counts and times leave out that ranking, and the starts that weren't kept. Molecules' shapes and spins were searched with the learned potential OrbMol-v2. DFT relaxed the lowest one or few of each, and its own lowest is given. A lower form may exist."}, "known_errors": ["This sort of step hasn't been checked against measurements on surfaces.", "A search with twice the effort and another seed led DFT to a form of one of the changed surfaces over 0.1 eV lower in 11 of 46 repeated cases (by up to 1.33 eV). Those repeats were made without any deeper search. On halides, slabs with 1.5 to 2.1 times the atoms changed 12 cases' energies by 0.076 eV on average (2.1% of their mean size), and by at most 0.22. VASP, on the same structures and where it found the same total moments, changed 26 cases' energies by 0.035 eV on average (1.3% of their mean size), and by at most 0.18. A finer k-mesh changed 24 cases' energies by 0.007 eV on average (0.2% of their mean size), and by at most 0.08.", "With two or more ligands on the atom, one search alone can miss a far lower form. ", "Molecules and crystals passed our check of the changes between like cases, against measured or tabulated enthalpies, which include the vibrations that these energies lack. r²SCAN+rVV10's mean errors, with their shares of the enthalpies' mean size, were 0.17 eV (5%) for 19 sublimations of halides, 0.10 eV (9%) for 13 gaseous dimers and adducts, 0.31 eV (33%) for 9 gas reactions that each exchange two to four F for Cl (half of it from InF₃ alone) and 0.33 eV (35%) for 4 reactions that form gaseous acetylacetonates. In the first two groups its values mostly lie above the enthalpies. On r²SCAN+rVV10's structures the four shares were 4, 8, 50 and 52% in HSE06-D3(BJ); 11, 10, 39 and 46% in rev-vdW-DF2; 43, 42, 41 and 53% in RPBE; 4, 5, 35 and 24% in ωB97M-V.", "Energies are electronic ones, extrapolated to no smearing, with no zero-point, thermal or entropy terms and no spin–orbit coupling. They hold for this slab and coverage, and the slab's size wasn't varied for this case.", "These are differences between minima. No barrier was calculated, nor any decomposition of the ligands, and each gas is the one written molecule, though some would condense or form larger ones."], "values": [{"quantity": "energy to take up the last ligand", "definition": "[the starting surface] + CH₃CN → [the surface with 1 CH₃CN on its Zn atom]", "eV": {"r²SCAN+rVV10": -1.37, "HSE06-D3(BJ)": -1.35, "rev-vdW-DF2": -1.29, "RPBE": -1.0, "ωB97M-V": -1.4}, "agreement": "The 4 methods with dispersion agree on the sign, and span 0.11 eV, or 8% of r²SCAN+rVV10's value. RPBE, without dispersion, has the same sign as r²SCAN+rVV10."}, {"quantity": "energy for the atom to leave with its ligands", "definition": "[the surface with 1 CH₃CN on its Zn atom] → [the surface without its Zn atom and 2 F] + ZnF₂(CH₃CN)", "eV": {"r²SCAN+rVV10": 3.44, "HSE06-D3(BJ)": 3.3, "rev-vdW-DF2": 2.95, "RPBE": 2.02, "ωB97M-V": 3.43}, "agreement": "The 4 methods with dispersion agree on the sign, and span 0.49 eV, or 14% of r²SCAN+rVV10's value. RPBE, without dispersion, has the same sign as r²SCAN+rVV10."}, {"quantity": "energy for the atom to leave as its plain halide", "definition": "[the starting surface] → [the surface without its Zn atom and 2 F] + ZnF₂", "eV": {"r²SCAN+rVV10": 2.76, "HSE06-D3(BJ)": 2.6, "rev-vdW-DF2": 2.21, "RPBE": 1.41, "ωB97M-V": 2.68}, "agreement": "The 4 methods with dispersion agree on the sign, and span 0.55 eV, or 20% of r²SCAN+rVV10's value. RPBE, without dispersion, has the same sign as r²SCAN+rVV10."}, {"quantity": "energy of the whole removal from this site", "definition": "[the starting surface] + CH₃CN → [the surface without its Zn atom and 2 F] + ZnF₂(CH₃CN)", "eV": {"r²SCAN+rVV10": 2.07, "HSE06-D3(BJ)": 1.95, "rev-vdW-DF2": 1.66, "RPBE": 1.02, "ωB97M-V": 2.03}, "agreement": "The 4 methods with dispersion agree on the sign, and span 0.41 eV, or 20% of r²SCAN+rVV10's value. RPBE, without dispersion, has the same sign as r²SCAN+rVV10."}], "notes": ["With 1 CH₃CN, 1 of the surface's own O has changed site. That state's energy includes this, on which the methods can differ much.", "Around the vacancy, 1 of the surface's own O has changed site. That state's energy includes this, on which the methods can differ much."], "states": {"about": "All of these are r²SCAN+rVV10's, unless a key names another method. An atom's number is its place in the cell, and a bonded neighbour is any atom within about 1.3 times the sum of the covalent radii. A slab's gap and edges are those of the whole thin slab at its k-points, surface states and underside included, so they aren't the material's own. Where a molecule has no bound empty level, its LUMO is a state of its box. The dipole is the whole cell's, and is positive where its positive end is on top. Numbers differ from state to state. Positions are those of the reacting atom, its ligands and their bonded neighbours, or of the atoms around a vacancy, with the vacuum along +z.", "each": [{"state": "the starting surface", "formula": "Zn₆₄O₄₈F₃₂", "bonded_neighbours_Å": {"Zn131": "F139 1.92, F144 1.94, F122 2.08, F107 2.23, O117 2.01"}, "bonds_that_tie_it_to_the_surface_Å": {"Zn131": [1.92, 1.94, 2.01, 2.08, 2.23]}, "bader_charges_e": {"Zn131": 1.46}, "gap_eV": {"r²SCAN+rVV10": 1.79, "HSE06-D3(BJ)": 3.08}, "band_edges_from_the_vacuum_eV": {"r²SCAN+rVV10": {"highest_filled": -7.93, "lowest_empty": -6.14}, "HSE06-D3(BJ)": {"highest_filled": -8.88, "lowest_empty": -5.8}}, "dipole_e_Å": -0.04, "positions_Å": "F107 -1.09 4.79 15.83; O117 0.61 7.13 16.27; F122 1.87 4.48 16.88; Zn131 0.19 5.58 17.47; F139 -0.90 4.21 18.26; F144 0.99 6.71 18.82"}, {"state": "the surface with 1 CH₃CN on its Zn atom", "formula": "Zn₆₄C₂H₃NO₄₈F₃₂", "other_starts_relaxed_by_dft_lie_higher_by_eV": [0.36, 0.36, 0.52, 0.53], "bonded_neighbours_Å": {"Zn131": "F139 1.91, F144 1.95, O117 1.97, N145 1.98"}, "bonds_that_tie_it_to_the_surface_Å": {"Zn131": [1.91, 1.95, 1.97]}, "ligands'_bonds_to_metal_atoms_Å": ["CH₃CN: N145–Zn131 1.98"], "rise_from_its_starting_place_Å": 1.07, "bader_charges_e": {"Zn131": 1.44, "N145": -1.39, "sum over the ligands": 0.11}, "gap_eV": {"r²SCAN+rVV10": 1.73, "HSE06-D3(BJ)": 3.0}, "band_edges_from_the_vacuum_eV": {"r²SCAN+rVV10": {"highest_filled": -6.43, "lowest_empty": -4.7}, "HSE06-D3(BJ)": {"highest_filled": -7.35, "lowest_empty": -4.35}}, "dipole_e_Å": 1.02, "positions_Å": "O117 -2.31 7.06 17.09; Zn131 -1.26 6.22 18.54; F139 -1.26 4.31 18.49; F144 0.46 7.15 18.56; N145 -2.27 6.75 20.14; C146 -3.18 7.26 20.64; C147 -4.32 7.89 21.24; H148 -4.39 7.61 22.29; H149 -4.21 8.97 21.14; H150 -5.21 7.57 20.70"}, {"state": "CH₃CN", "formula": "C₂H₃N", "bader_charges_e": {"N1": -1.26}}, {"state": "the surface without its Zn atom and 2 F", "formula": "Zn₆₃O₄₈F₃₀", "other_starts_relaxed_by_dft_lie_higher_by_eV": [0.12, 0.54, 0.57], "bonded_neighbours_Å": {"F141": "Zn113 2.04, Zn101 2.05, Zn132 2.16", "F122": "Zn110 1.92, Zn115 1.98", "Zn113": "O126 1.84, O97 1.94, F124 1.99, F141 2.04", "Zn112": "O127 1.84, O95 1.94, F124 1.99, F106 2.04", "Zn101": "O99 1.93, O79 1.94, O76 1.96, F141 2.05", "Zn135": "O128 1.86, O120 1.96, F139 1.93, F106 2.23", "Zn91": "O78 1.94, O96 1.94, O76 1.95, F106 2.04", "O117": "Zn90 1.93, Zn109 1.94, Zn132 1.97, Zn130 2.05"}, "gap_eV": {"r²SCAN+rVV10": 1.8, "HSE06-D3(BJ)": 3.09}, "dipole_e_Å": 0.03, "positions_Å": "Zn91 -0.54 4.08 14.19; Zn101 1.22 6.85 14.25; Zn112 -2.98 5.39 16.13; Zn113 -1.09 8.41 16.19; O117 2.30 10.07 16.04; F122 2.46 4.15 17.10; Zn135 -1.55 2.36 17.23; F141 0.70 7.43 16.14"}, {"state": "ZnF₂(CH₃CN)", "formula": "ZnC₂H₃NF₂", "bonded_neighbours_Å": {"Zn1": "F2 1.76, F3 1.76, N4 2.11"}, "bader_charges_e": {"Zn1": 1.38, "F2": -0.73, "F3": -0.73, "N4": -1.33}, "homo_lumo_gap_eV": {"r²SCAN+rVV10": 5.68, "HSE06-D3(BJ)": 7.28}, "positions_Å": "Zn1 9.03 11.28 7.99; F2 8.65 11.75 9.64; F3 9.68 11.53 6.38; N4 8.30 9.30 7.89; C5 7.90 8.22 7.82; C6 7.40 6.87 7.74; H7 7.93 6.24 8.45; H8 6.34 6.86 7.97; H9 7.56 6.48 6.73"}, {"state": "ZnF₂", "formula": "ZnF₂", "bonded_neighbours_Å": {"Zn1": "F3 1.71, F2 1.71"}, "bader_charges_e": {"Zn1": 1.36, "F3": -0.68}}]}, "run_times": ["r²SCAN+rVV10 relaxation in our DFT code, with the learned potential PET-MAD choosing the steps, 13 runs (141 to 150 atoms): 41 to 169 s each on 16 vCPUs (AMD EPYC, AMD EPYC 9755, Intel Xeon, Intel Xeon 6975P-C).", "r²SCAN+rVV10 single point in our DFT code, with a search for lower electronic states, 13 runs (141 to 150 atoms): 67 to 242 s each on 16 vCPUs (AMD EPYC, AMD EPYC 9755, Intel Xeon, Intel Xeon 6975P-C).", "search for low forms with the learned potential PET-MAD and D3(BJ), 6 runs (141 to 150 atoms): 1,352 to 4,819 s each on 16 vCPUs (AMD EPYC, Intel Xeon).", "search for low forms with the learned potential PET-MAD and D3(BJ) (144 atoms): 1,918 s on 32 vCPUs (AMD EPYC).", "rev-vdW-DF2 single point in our DFT code, with a search for lower electronic states, 4 runs (141 to 150 atoms): 48 to 199 s each on 16 vCPUs (AMD EPYC, AMD EPYC 9755, Intel Xeon 6975P-C).", "RPBE single point in our DFT code, with a search for lower electronic states, 4 runs (141 to 150 atoms): 33 to 130 s each on 16 vCPUs (AMD EPYC, AMD EPYC 9755, AMD EPYC 9R45).", "HSE06-D3(BJ) single point in our DFT code, with a search for lower electronic states (144 atoms): 15 s on one H200.", "ωB97M-V single point in our DFT code, with a search for lower electronic states (144 atoms): 29 s on one H200.", "HSE06-D3(BJ) single point in our DFT code, with a search for lower electronic states (150 atoms): 20 s on one H100.", "ωB97M-V single point in our DFT code, with a search for lower electronic states (150 atoms): 39 s on one H100.", "search for a molecule's low forms with the learned potential OrbMol-v2, 3 runs (3 to 9 atoms): 10 to 14 s each on 8 vCPUs (AMD EPYC).", "r²SCAN+rVV10 relaxation of a molecule in our DFT code, with the learned potential OrbMol-v2 choosing the steps, 3 runs (3 to 9 atoms): 16 to 27 s each on 16 vCPUs (AMD EPYC).", "r²SCAN+rVV10 single point of a molecule in our DFT code, with a search for lower electronic states, 3 runs (3 to 9 atoms): 30 to 134 s each on 8 vCPUs (AMD EPYC, Intel Xeon).", "rev-vdW-DF2 single point of a molecule in our DFT code, with a search for lower electronic states, 3 runs (3 to 9 atoms): 16 to 59 s each on 8 vCPUs (AMD EPYC, Intel Xeon).", "RPBE single point of a molecule in our DFT code, with a search for lower electronic states, 3 runs (3 to 9 atoms): 10 to 43 s each on 8 vCPUs (AMD EPYC, Intel Xeon).", "HSE06-D3(BJ) single point of a molecule in our DFT code, with a search for lower electronic states, 2 runs (3 to 6 atoms): 22 to 26 s each on 8 vCPUs (AMD EPYC).", "a run of our DFT code that needed more memory (6 atoms): 226 s on 8 vCPUs (Intel Xeon).", "ωB97M-V single point of a molecule in our DFT code, with a search for lower electronic states, 2 runs (6 to 9 atoms): 77 to 206 s each on 16 vCPUs (AMD EPYC, Intel Xeon Platinum 8375C).", "HSE06-D3(BJ) single point in our DFT code, with a search for lower electronic states, 2 runs (141 atoms): 345 to 509 s each on 16 vCPUs (AMD EPYC, Intel Xeon).", "ωB97M-V single point in our DFT code, with a search for lower electronic states, 2 runs (141 atoms): 937 to 1,202 s each on 16 vCPUs (AMD EPYC).", "HSE06-D3(BJ) single point of a molecule in our DFT code, with a search for lower electronic states (9 atoms): 88 s on 16 vCPUs (Intel Xeon).", "ωB97M-V single point of a molecule in our DFT code, with a search for lower electronic states (3 atoms): 60 s on 8 vCPUs (AMD EPYC)."]}